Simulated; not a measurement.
{"formula": "FeSnF6", "space_group": "C2/m", "property": "magnetic ground state among collinear orders", "method": {"name": "r²SCAN+U (U = 2.5 eV on Fe)", "program": "dft", "known_error": "On oxides and halides with a U in our tests, it told rightly whether a magnet has a net moment or is an antiferromagnet in 158 of 184, missed measured ordered moments by 0.3 μB on average, and gave an order to 10 of 11 that really have none. Its competing phases and elements may have used one too. Put on one zero, their energies agreed within 0.13 meV per atom in nine of ten, but about one magnetic run in fifty ended in another state."}, "notes": ["The moments are spins alone, and a site's is that within a sphere whose radius is about 0.4 of its atom's shortest bond.", "The values with spin–orbit coupling rest on a further run, with no atom moved and the spins started along c. All the others leave it out.", "In our tests on five chlorides and bromides, the gap in r²SCAN with a U was up to 1.5 eV too narrow. We have tested no fluoride, whose gap may be several eV too narrow.", "With a U, an order of the d orbitals can distort a crystal far more than it really does."], "caution": "Some of these results are doubtful; see the notes after them.", "values": {"magnetic_order": "antiferromagnetic", "kind_of_order_is_decided_in_this_method": true, "net_moment_μB_per_formula_unit": 0.0, "site_moments_μB": {"Fe": [3.47, -3.47]}, "with_spin_orbit": {"sizes_of_spin_moments_μB": {"Fe": 3.47}}, "without_it_on_the_same_k_points": {"sizes_of_spin_moments_μB": {"Fe": 3.47}}, "list_of_orders_from_another_structure_or_filling": [{"order": "the ground state's order (spins opposed in all of the Fe–Fe pairs at 5.61 Å, half at 5.71 Å and all at 5.76 Å)", "energy_meV_per_magnetic_atom": -6.1}, {"order": "spins opposed in none of the Fe–Fe pairs at 5.61 Å, all at 5.71 Å and none at 5.76 Å", "energy_meV_per_magnetic_atom": -5.9}, {"order": "spins opposed in none of the Fe–Fe pairs at 5.61 Å, half at 5.71 Å and all at 5.76 Å", "energy_meV_per_magnetic_atom": -4.5}, {"order": "spins opposed in all of the Fe–Fe pairs at 5.61 Å, half at 5.71 Å and none at 5.76 Å", "energy_meV_per_magnetic_atom": -4.3}, {"order": "parallel spins", "energy_meV_per_magnetic_atom": 0}]}, "structure": {"cell": {"a": 7.811, "b": 8.104, "c": 5.554, "beta": 134.5}, "sites": [["Fe", "2a", 0, 0, 0], ["Sn", "2b", 0, 0.5, 0], ["F", "4g", 0, 0.2579, 0], ["F", "4i", 0.1977, 0, 0.8913], ["F", "4i", 0.3131, 0, 0.5163]], "relaxed_in": "r²SCAN+U (U = 2.5 eV on Fe)", "starting_structure": "a calculated one from the Open Quantum Materials Database"}, "ground_state": {"method": "r²SCAN+U", "program": "dft", "energy_above_hull_meV_per_atom": 14}, "notes_on_the_results": {"notes": ["By their coarse meshes of k-points, the list's energies can be several meV off.", "The runs in the list of orders had another structure, spin state or filling of the orbitals than the ground state, so their energies don't measure the coupling of its spins.", "The crystal's relaxation began in space group Fm-3m with 8 atoms in the primitive cell, and didn't keep that symmetry.", "The crystal lies 14 meV per atom above another structure of this formula, one from the Materials Project in space group P-1.", "Spins are opposed in all of the Fe–Fe pairs at 5.55 Å and in all at 5.57 Å.", "This is the lowest state found from six collinear starts. The list's distances and energies, per Fe, are from rougher runs with fewer k-points, on the structure to which parallel spins first relaxed. With the two compared states relaxed and with the full k-points, this state lies 4.5 meV per Fe below parallel spins. The list leaves out the state without moments, which lies at +2458.", "Parallel spins gain 46 meV per Fe by a distortion that changes the crystal's symmetry, to which an opposed order led, and the comparison allows for that.", "The electrons with a U may settle in several states, and this is the lowest that a search found in this cell. The orbitals with a U have less symmetry than the starting structure, and the atoms were free to follow. A run that starts from free atoms' orbitals, with high parallel spins, ends instead in a metal. That lies 150 meV per atom above the lowest state that a search of the orbitals finds, with both on a starting guess that a learned potential had relaxed and DFT hadn't."]}}